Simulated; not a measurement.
{"formula": "Mg2CdZn2Te5", "space_group": "I-4m2", "property": "point defect", "of": {"defect": "Li on Cd's site"}, "method": {"name": "HSE06 supercell at one k-point, with the atoms held where r²SCAN+rVV10 left them after a search in PBEsol, and corrected for its size", "program": "VASP 6.6.1, with our DFT code for the band gap and the permittivities, and pydefect 0.10.1 for the correction", "known_error": "Only two deep acceptors' levels were checked, which were 0.06 and 0.13 eV deeper than measured; it binds localised holes less deeply than our study in r²SCAN, by up to 2 eV in the widest gaps."}, "notes": ["Charges from +1 to −1 were calculated, in a supercell of 50 atoms whose images lie 9.9 Å apart. There, at one mean-value k-point, away from Γ, VASP relaxed eight defect structures with PBEsol, and then, with r²SCAN+rVV10, the best at each charge that the defect held. A relaxation stops, often at its first step in the second functional, once it is predicted to gain under 4 meV more in the first or 8 meV in the second, and that gain is counted. One that runs out of steps may have up to 50 meV left. The size correction (after Kumagai and Oba) uses a static permittivity of 8.8 to 9.2 by axis.", "Only the nearest neighbours are listed, so longer bonds may be left out.", "The remaining notes are on the crystal's structure and ground state.", "The gap in r²SCAN+rVV10 is typically 20 to 30% too narrow, by our tests.", "With spin–orbit coupling a gap in r²SCAN+rVV10 is usually too narrow, so it needn't be nearer the real one than the gap without."], "caution": "Some of these results are doubtful; see the notes after them.", "structure": {"cell": {"a": 4.446, "c": 31.845}, "sites": [["Mg", "4e", 0, 0, 0.1979], ["Cd", "2a", 0, 0, 0], ["Zn", "4e", 0, 0, 0.4005], ["Te", "2c", 0, 0.5, 0.25], ["Te", "4f", 0, 0.5, 0.0538], ["Te", "4f", 0, 0.5, 0.6456]], "relaxed_in": "r²SCAN+rVV10", "starting_structure": "a calculated one, made by putting other elements into a structure from the Materials Project or the Crystallography Open Database and relaxing it with the learned potential PET-OMat"}, "values": {"host_band_gap_eV": 2.33, "stable_charges": [0, -1], "further_charges_may_be_stable": true, "transition_levels": [{"charges": "0/-1", "above_valence_band_eV": null, "below_conduction_band_eV": null}]}, "ground_state": {"method": "r²SCAN+rVV10", "program": "our DFT code", "energy_above_hull_meV_per_atom": 15, "magnetic_order": "none"}, "notes_on_the_results": {"notes": ["VASP then ran HSE06 on four of the defect's structures and on the perfect cell, with the atoms held. Those are the states that were stable in r²SCAN or might become so, and the hybrid hasn't tested any other charge. The valence-band top is the perfect cell's highest level, moved by r²SCAN's step from its k-point to the true top, and the gap of 2.3 eV is HSE06's by our DFT code. These values leave out spin–orbit coupling, which narrows the ground state's gap by 0.26 eV.", "A carrier is widely spread in the hybrid. In so small a cell its exchange with itself and the size correction then make its level too deep, so that isn't settled. In our tests such acceptors came out 0.15 to 0.35 eV deeper than measured.", "As the Fermi level rises through the gap, the defect's charge goes from 0 to −1. (0/−1) isn't settled, and came out 0.14 eV above the valence-band top and 2.18 eV below the conduction-band bottom. No positive state was found to be stable in the gap (but no starting structure put a second hole into the first one's distortion).", "Counting from the valence-band top, the study from r²SCAN+rVV10's energies, in the same gap, has (0/−1) at 0.22 eV. That study's energy at a charge of 0 isn't plain r²SCAN's, whose self-interaction tends to spread a carrier. The trapped hole's energy is taken from its orbital, as calculated in the same structure without that carrier.", "At a charge of −1, it has 4 Te at 2.71 Å, where Cd had 4 Te at 2.81 Å. At a charge of 0, with one unpaired electron and 49% of the atoms' spin on five Te, it has 4 Te at 2.69 to 2.76 Å, where Cd had 4 Te at 2.81 Å.", "At a charge of 0 a carrier has a wide orbital, which in so small a cell gains up to 0.08 eV too much by exchange with itself, so it may be bound that much less."]}, "run_times": {"this_property": ["Our DFT code, r²SCAN single point, 2 runs (10 atoms): 8 s (25 k-points) and 16 s (144 k-points) on 4 vCPUs (AMD EPYC).", "Our DFT code, r²SCAN single point with band energies, 5 runs (10 atoms): from 8 s (25 k-points, bands at 6 k-points) to 22 s (25 k-points, bands at 49 k-points) on 4 vCPUs (AMD EPYC), summing to 61 s.", "Our DFT code, HSE06 single point with band energies (10 atoms, 25 k-points, bands at 1 k-point): 42 s on 16 vCPUs (AMD EPYC).", "Our DFT code, r²SCAN DFPT Γ-point phonons, permittivity and Born charges with their ground state (10 atoms, 49 k-points, 200-point k-mesh for the density and further k-points of its own for the field's response): 72 s on 16 vCPUs (AMD EPYC).", "pydefect, finite-size charge corrections, 15 runs: 2 to 4 s each on 4 vCPUs (AMD EPYC), summing to 34 s.", "Its runs, timed or not, include those on the perfect crystal, and the semilocal search for the defect's structures."]}}